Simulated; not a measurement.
{"formula": "CeZnSbO", "space_group": "P4/nmm", "property": "magnetic moments under pressure", "method": {"name": "r²SCAN, from cells of slightly less and more volume with the shape and atoms relaxed, at 0 K", "program": "dft", "known_error": "In our tests of r²SCAN on three strongly magnetic metals, the net moment's fall with pressure was within 12% of the measured one in two of them, but three times too small in YFe₂, and in 29 crystals whose d ln m/d ln V was 1 or more, another meta-GGA found no magnetic order in half, and typically differed by a factor of two in the rest."}, "notes": ["The values leave out spin–orbit coupling.", "The remaining notes are on the crystal's structure and ground state.", "r²SCAN leaves the 4f electron of trivalent Ce at the Fermi level, which can make an insulator a metal. A partly filled 4f shell has several states in r²SCAN, and a calculation can end in one that is up to 0.1 eV per atom above the lowest.", "r²SCAN can give a metal moments that are too large, or that the real one lacks, and can choose the wrong order."], "caution": "Some of these results are doubtful; see the notes after them.", "structure": {"origin_choice": 2, "cell": {"a": 4.191, "c": 9.551}, "sites": [["Ce", "2c", 0.25, 0.25, 0.3809], ["Zn", "2a", 0.75, 0.25, 0], ["Sb", "2c", 0.25, 0.25, 0.8199], ["O", "2b", 0.75, 0.25, 0.5]], "relaxed_in": "r²SCAN", "starting_structure": "a calculated one from the Materials Project"}, "values": {"log_moment_slope_with_log_volume": 0.21, "hydrostatic_bulk_modulus_GPa": 62.7}, "ground_state": {"method": "r²SCAN", "program": "dft", "energy_above_hull_meV_per_atom": 0, "magnetic_order": "ferromagnetic", "kind_of_order_is_decided_in_this_method": false}, "notes_on_the_results": {"notes": ["With 2% less and more volume (steps of 0.02 in ln V), and the shape and atoms relaxed, in the same magnetic order, the pressure changes by +1.30 and −1.21 GPa, which is a bulk modulus of 62.7 GPa. Each 1% of volume changes a by 0.24% and c by 0.52%.", "The integral of the spin density's size, which is 0.27 μB per atom, changes by −0.45% when squeezed and by +0.39% when stretched, so d ln m/d ln V is 0.21. The net moment changes by −0.003 and +0.001 μB per formula unit.", "Its elastic constants didn't settle whether the structure is mechanically stable, and these results are for it with its symmetry kept.", "The remaining notes are on the crystal's structure and ground state.", "The magnetic order is undecided, since the lowest states are too close to rank with confidence.", "A distortion to a lower symmetry strains the crystal by up to 0.4% and shifts atoms by up to 0.03 Å, which is averaged out in the structure that is given.", "The ground state's bands, in r²SCAN, touch or overlap only slightly, and that functional can close a real gap."]}, "run_times": {"this_property": ["r²SCAN relaxation in a fixed cell, 4 runs (16 atoms, 280 k-points, spin-polarised): from 6.8 min (2 steps) to 11 min (6 steps) on 16 vCPUs (AMD EPYC), summing to 33 min.", "r²SCAN relaxation in a fixed cell, 5 runs (16 atoms, 280 k-points, spin-polarised): from 12 min (3 steps) to 24 min (6 steps) on 32 vCPUs (AMD EPYC), summing to 96 min.", "r²SCAN relaxation in a fixed cell, with its SCF unconverged, 5 runs (16 atoms, 280 k-points, spin-polarised): 3.9 to 5.5 min each on 16 vCPUs (AMD EPYC), summing to 24 min.", "Together these used 67 vCPU-hours."]}}